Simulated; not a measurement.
{"formula": "Ca11AlSb9", "space_group": "Iba2", "property": "Mössbauer parameters", "of": {"nucleus": "121Sb"}, "method": {"name": "r²SCAN+rVV10", "program": "dft", "known_error": "In our tests its isomer shifts missed 16 measured ones by 0.5 mm/s on average, and its quadrupole couplings missed 83 measured ones of various elements, three of them Sb's, by 10% in the median."}, "notes": ["The parameters are for atoms at rest. Velocities are for the γ ray of 37.13 keV. The coupling is eQVzz, for the ground level's tabulated quadrupole moment Q of −543 mb (Stone, IAEA, INDC(NDS)-0833, 2021). A site's number counts its element's sites in the structure's order.", "The isomer shift is against InSb, from the density at the nucleus by a straight line that is fitted to the measured shifts of 16 sites. In our tests that line put InSb itself at +0.47 mm/s, and not at zero. How well it ranks similar crystals hasn't been tested.", "Spin–orbit coupling is left out, which can move the gradients at and beside Sb. In our tests it moved some heavy elements' by next to nothing, and Bi's in Bi₂Se₃ by over half.", "The remaining notes are on the crystal's structure and ground state.", "The gap in r²SCAN+rVV10 is typically 20 to 30% too narrow, by our tests.", "With spin–orbit coupling a gap in r²SCAN+rVV10 is usually too narrow, so it needn't be nearer the real one than the gap without."], "caution": "The crystal's structure or ground state is in some doubt; see the notes after the results.", "structure": {"cell": {"a": 11.769, "b": 12.456, "c": 16.72}, "sites": [["Ca", "4a", 0, 0, 0], ["Ca", "8c", 0.0728, 0.2761, 0.0188], ["Ca", "8c", 0.0925, 0.2741, 0.3383], ["Ca", "8c", 0.1611, 0.1754, 0.6786], ["Ca", "8c", 0.1833, 0.4423, 0.8067], ["Ca", "8c", 0.1829, 0.4475, 0.5507], ["Al", "4a", 0, 0, 0.2812], ["Sb", "4b", 0, 0.5, 0.4273], ["Sb", "8c", 0.0355, 0.3905, 0.181], ["Sb", "8c", 0.1306, 0.1144, 0.1761], ["Sb", "8c", 0.1425, 0.1353, 0.8651], ["Sb", "8c", 0.1764, 0.1777, 0.4972]], "relaxed_in": "r²SCAN+rVV10", "starting_structure": "a calculated one from the Materials Project"}, "values": {"sites": {"Sb1": {"isomer_shift_mm_per_s": 1.69, "quadrupole_coupling_mm_per_s": -4.54, "Vzz_1e21_V_per_m2": 10.4, "asymmetry": 0.0, "Vzz_axis": "at 79° to its shortest bond (to Ca)"}, "Sb2": {"isomer_shift_mm_per_s": 0.43, "quadrupole_coupling_mm_per_s": -14.57, "Vzz_1e21_V_per_m2": 33.2, "asymmetry": 0.59, "Vzz_axis": "towards a neighbouring Sb"}, "Sb3": {"isomer_shift_mm_per_s": 1.13, "quadrupole_coupling_mm_per_s": -4.49, "Vzz_1e21_V_per_m2": 10.2, "asymmetry": 0.63, "Vzz_axis": "at 12° to its shortest bond (to Al)"}, "Sb4": {"isomer_shift_mm_per_s": 0.89, "quadrupole_coupling_mm_per_s": -8.54, "Vzz_1e21_V_per_m2": 19.5, "asymmetry": 0.4, "Vzz_axis": "towards a neighbouring Al"}, "Sb5": {"isomer_shift_mm_per_s": 1.4, "quadrupole_coupling_mm_per_s": -3.94, "Vzz_1e21_V_per_m2": 8.98, "asymmetry": 0.74, "Vzz_axis": "at 83° to its shortest bond (to Ca)"}}, "mean_isomer_shift_mm_per_s": 1.04}, "ground_state": {"method": "r²SCAN+rVV10", "program": "dft", "energy_above_hull_meV_per_atom": 2, "magnetic_order": "none"}, "notes_on_the_results": {"notes": ["By Löwdin's projections, Sb1's valence shell holds 1.54 s and 4.27 p electrons, of which the p orbital along the axis of Vzz holds 1.39 electrons, and the two across it 1.44 each on average; Sb2's valence shell holds 1.61 s and 3.93 p electrons, of which the p orbital along the axis of Vzz holds 1.01 electrons, and the two across it 1.46 each on average; Sb4's valence shell holds 1.57 s and 4.04 p electrons, of which the p orbital along the axis of Vzz holds 1.15 electrons, and the two across it 1.44 each on average. These counts move charge from anions to cations, so they compare only between sites with like neighbours, and to about 0.03 electron. In our tests such counts followed large changes of a gradient, but not always those of about 10%. In a few test crystals an s electron was worth about −19 mm/s of shift, and a p electron +1.", "The remaining notes are on the crystal's structure and ground state.", "The ground state's band edges weren't searched for again with spin–orbit coupling, so its gap with that may be too wide."]}, "run_times": {"this_property": ["r²SCAN+rVV10 single point with electric field gradients (42 atoms, 45 k-points): 73 s on 16 vCPUs (AMD EPYC).", "r²SCAN+rVV10 single point (42 atoms, 45 k-points): 1.7 min on 16 vCPUs (AMD EPYC).", "Together these used 47 vCPU-minutes."]}}